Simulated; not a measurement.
{"material": "amorphous SiO₂/largely crystalline HfO₂ with an oxide layer of 50% Ge and 50% Ho", "family": "dipole layers between amorphous silica and largely crystalline hafnia", "design": {"dopant": "Ho", "codopant": "Ge", "share": 50}, "added_cations_1e14_per_cm2": {"Ge": 3.63, "Ho": 3.63}, "method": "Learned potentials made this structure. NEP89 quenched the two films, and PET-MAD relaxed them, and then, with every mass set to 25 u, melted the middle of the stack at 5000 K, held it at 3200 K for 4.5 ps, cooled it to 1400 K in 9 ps and then to 100 K, and relaxed it. r²SCAN in our DFT code at 500 eV (PAW, Γ point, dipole correction) then relaxed it for up to 12 steps, towards 0.12 eV/Å. Atoms tagged 0 stayed where the potentials put them, and those tagged 2 moved as one body. The undoped stacks' and crystalline oxides' values were calculated beforehand in our DFT code, with the same PAW files. A threshold shift is the vacuum step of a blank, which is the same stack with a layer of HfO₂, less this stack's. The learned potential is poor for open 4f shells, so it melted Y in place of Ho, and only the DFT relaxation tells the two apart. There Ho is trivalent, with its 4f electrons held in the core, so their levels are left out of the gap.", "check_against_measurements": "This method missed its check: for six elements, differences between mean shifts were 0.32 V off, where 0.25 was allowed and predicting no change gives 0.44. That supports a large change's direction, and not its size. The other quantities are unchecked. No measured shift was compared for Ge. No measured shift was compared for Ho.", "limits": "There is no silicon channel, gate metal or fixed charge, and the layer was put at the interface by hand. The potentials have no explicit long-range electrostatics. PET-MAD's energies favour large dipoles more than r²SCAN's do, so it probably exaggerates differences between layers. The slab's free faces can set its gap. The melt's height is fixed by an assumed volume for each oxide, which the added thickness mostly repeats.", "note": "This is one small glass. Its step scatters from glass to glass by 0.6 to 1.2 V, depending on the layer, so only the mean of many is a prediction. A state's shares are as our DFT code divides it among the atoms, and another division would give other shares.", "caution": "Some of these results are doubtful; see the notes after them.", "zero_of_the_shifts": "The blank only adds HfO₂ to HfO₂, which should shift nothing, yet its vacuum step lies 0.26 ± 0.05 V from that of the stack with no layer, for an unknown cause. So the zero of these shifts is unsure by about that much, and those from the blank were mostly more negative than the measured ones. This layer's mean shift is negative from the blank and positive from the stack with no layer, so the calculation doesn't show which way it moves a threshold.", "threshold_shift_of_all_cells_V": {"mean": -0.225, "standard_error": 0.069, "cells": 126, "mean_from_the_stack_with_no_layer": 0.033}, "r2SCAN": {"vacuum_step_hafnia_less_silica_eV": -1.94, "slab_gap_eV": 3.676, "highest_filled_state_shares": {"O": 0.94, "Si": 0.01, "Hf": 0.03, "Ho": 0.02, "Ge": 0.0}, "lowest_empty_state_shares": {"O": 0.42, "Si": 0.0, "Hf": 0.54, "Ho": 0.01, "Ge": 0.04}, "threshold_shift_V": 0.238, "largest_force_left_eV_per_angstrom": 0.115, "dopants": {"Ge": {"effective_coordination_number": 3.94, "oxygen_bond_angstrom": 1.746, "share_of_its_oxygens_on_Si": 0.57, "share_of_its_oxygens_on_Hf": 0.21}, "Ho": {"effective_coordination_number": 4.78, "oxygen_bond_angstrom": 2.226, "share_of_its_oxygens_on_Si": 0.41, "share_of_its_oxygens_on_Hf": 0.59}}, "Si_O_Si_bridges": 39, "oxygens_on_one_Si": 18, "O_O_bonds": 0}, "structure_from_the_learned_potentials": {"cell_angstrom": [10.5, 10.5, 29.0], "elements": "O O O O O Si Si Si Si O Si Si O O O O O O O O Si Si O O Si Si O O O O Si O O Si Si O O Si O O Si Si Si Si O Si O O O O O O Si Si O O O Si O O O O O Si O O O O O Si O O Hf O Hf Hf Hf Hf O O O O O O O O O O O Hf O O O O O O O O O O O O O O Hf Hf Hf O O O O O Hf Hf Hf O O O O O Hf Hf Hf Hf Hf Hf O Hf O Hf Hf O O O O O Hf Hf O O Hf O O O O O O Ho Ge O O O O Ge O Ho Ge O Ho Ho O O O O O Ge", "tags": "0110100111100100111001010110001111000011111110111000011100000000001110012211112111212112212221211212122112122121212112121221222211221111212221121111111111111111111111", "positions_angstrom": [[1.5, 6.109, 8.579], [9.626, 2.475, 11.427], [10.257, 8.443, 11.919], [9.453, 1.032, 5.252], [8.094, 6.958, 12.358], [4.208, 8.184, 6.257], [9.647, 2.476, 6.047], [6.539, 7.334, 12.881], [9.06, 7.619, 11.209], [3.498, 9.403, 10.657], [7.056, 4.798, 9.485], [3.072, 6.487, 8.446], [7.533, 4.379, 7.948], [5.756, 5.966, 13.244], [8.498, 3.562, 5.633], [2.8, 2.696, 7.571], [2.497, 1.229, 9.987], [10.49, 4.787, 12.05], [2.325, 7.653, 12.261], [9.347, 2.106, 7.61], [7.524, 4.675, 6.362], [9.075, 3.962, 11.846], [7.769, 8.031, 7.691], [2.262, 5.968, 17.644], [6.704, 9.218, 7.72], [0.352, 7.169, 8.923], [5.763, 7.842, 11.522], [3.265, 4.152, 5.487], [8.193, 6.123, 5.977], [9.105, 8.671, 5.451], [9.404, 7.267, 15.075], [5.436, 3.252, 12.894], [9.087, 0.578, 9.775], [5.908, 1.787, 12.391], [9.963, 10.041, 5.763], [0.976, 9.902, 5.244], [5.645, 8.907, 6.536], [2.952, 1.328, 8.436], [4.714, 1.017, 11.57], [8.224, 3.907, 13.195], [6.567, 7.906, 10.115], [2.594, 8.082, 10.706], [8.649, 1.226, 11.198], [1.285, 1.342, 14.439], [8.021, 8.582, 10.428], [2.338, 2.895, 6.014], [7.117, 1.721, 11.289], [3.47, 6.802, 10.033], [6.752, 6.419, 9.527], [3.351, 7.867, 7.61], [0.69, 3.065, 5.882], [9.98, 10.101, 7.386], [4.397, 5.188, 6.125], [3.926, 0.427, 10.319], [5.872, 8.942, 9.101], [4.967, 6.071, 16.585], [5.934, 4.643, 5.922], [2.359, 10.478, 5.859], [3.961, 5.355, 7.693], [3.424, 9.337, 5.437], [2.252, 0.192, 7.491], [2.692, 1.472, 5.264], [4.458, 0.77, 8.699], [8.807, 7.499, 6.584], [10.143, 7.243, 7.447], [4.354, 6.725, 5.51], [1.294, 8.296, 9.712], [8.261, 4.507, 10.541], [5.692, 4.144, 9.988], [9.003, 0.622, 8.167], [7.481, 0.161, 7.737], [9.77, 6.734, 10.048], [4.0, 4.961, 23.327], [5.15, 3.21, 23.752], [8.234, 1.352, 19.679], [3.988, 2.014, 16.131], [5.556, 6.614, 18.515], [2.625, 1.278, 19.54], [10.4, 3.219, 23.756], [1.946, 3.278, 19.861], [6.599, 8.442, 18.196], [6.847, 6.701, 20.123], [2.708, 3.217, 23.703], [10.118, 4.941, 18.058], [5.471, 4.961, 21.938], [2.606, 3.235, 16.65], [1.47, 6.686, 20.048], [5.47, 8.463, 21.936], [10.397, 10.218, 23.751], [5.585, 10.291, 18.264], [7.955, 10.217, 23.702], [7.997, 8.466, 21.744], [5.471, 1.464, 21.933], [1.06, 2.667, 13.552], [2.706, 10.214, 23.699], [9.287, 6.906, 19.45], [2.854, 1.14, 14.78], [2.75, 1.469, 21.744], [2.655, 3.8, 11.263], [2.748, 8.468, 21.739], [5.663, 3.184, 16.177], [5.148, 10.213, 23.748], [5.145, 6.711, 23.751], [7.125, 4.986, 18.08], [6.82, 10.119, 15.037], [1.336, 10.219, 22.226], [2.842, 5.137, 19.622], [7.999, 4.965, 21.746], [10.396, 6.716, 23.752], [4.012, 10.129, 19.49], [7.954, 6.72, 23.702], [9.895, 7.72, 16.598], [6.589, 3.213, 22.226], [8.531, 4.819, 19.478], [1.339, 3.22, 22.228], [4.297, 1.771, 18.216], [9.174, 10.104, 19.084], [8.0, 1.469, 21.745], [6.785, 10.199, 20.133], [7.958, 3.217, 23.703], [5.936, 3.28, 18.215], [3.998, 8.462, 23.324], [9.248, 8.466, 23.33], [8.012, 8.478, 19.67], [6.585, 6.713, 22.227], [9.252, 4.966, 23.33], [2.704, 6.718, 23.695], [4.004, 1.463, 23.327], [1.304, 8.616, 18.12], [0.345, 6.82, 18.148], [6.587, 10.214, 22.226], [0.22, 8.468, 21.94], [3.992, 8.17, 17.743], [6.964, 3.23, 20.078], [1.617, 10.159, 20.234], [4.613, 4.578, 18.94], [9.252, 1.468, 23.331], [2.738, 8.512, 19.54], [0.222, 1.472, 21.94], [2.749, 4.963, 21.742], [1.334, 6.717, 22.223], [9.38, 2.89, 19.219], [8.198, 6.244, 15.124], [0.22, 4.967, 21.938], [6.337, 0.998, 13.747], [2.759, 7.511, 15.115], [5.266, 0.072, 16.291], [4.509, 4.801, 11.602], [1.896, 6.803, 13.745], [4.044, 6.842, 19.857], [2.443, 5.17, 13.502], [1.246, 1.108, 18.178], [8.246, 10.424, 16.307], [3.44, 6.907, 16.591], [6.872, 1.42, 18.221], [10.277, 10.091, 17.061], [9.95, 9.638, 13.13], [8.768, 0.194, 12.46], [6.795, 4.583, 14.553], [0.644, 3.018, 17.41], [0.318, 1.44, 15.759], [0.239, 6.759, 14.263], [9.131, 8.803, 14.442], [0.879, 10.429, 13.676], [6.448, 8.441, 14.036], [1.486, 3.982, 12.482]]}, "structure_after_r2SCAN": {"cell_angstrom": [10.5, 10.5, 29.0], "elements": "O O O O O Si Si Si Si O Si Si O O O O O O O O Si Si O O Si Si O O O O Si O O Si Si O O Si O O Si Si Si Si O Si O O O O O O Si Si O O O Si O O O O O Si O O O O O Si O O Hf O Hf Hf Hf Hf O O O O O O O O O O O Hf O O O O O O O O O O O O O O Hf Hf Hf O O O O O Hf Hf Hf O O O O O Hf Hf Hf Hf Hf Hf O Hf O Hf Hf O O O O O Hf Hf O O Hf O O O O O O Ho Ge O O O O Ge O Ho Ge O Ho Ho O O O O O Ge", "tags": "0110100111100100111001010110001111000011111110111000011100000000001110012211112111212112212221211212122112122121212112121221222211221111212221121111111111111111111111", "positions_angstrom": [[1.5, 6.109, 8.579], [9.765, 2.44, 11.387], [10.337, 8.636, 11.671], [9.453, 1.032, 5.252], [8.244, 6.992, 12.265], [4.208, 8.184, 6.257], [9.647, 2.476, 6.047], [6.711, 7.386, 12.818], [9.123, 7.724, 11.112], [3.566, 9.438, 10.666], [7.188, 4.771, 9.495], [3.072, 6.487, 8.446], [7.533, 4.379, 7.948], [5.974, 6.023, 13.237], [8.498, 3.562, 5.633], [2.8, 2.696, 7.571], [2.499, 1.232, 9.992], [10.772, 4.731, 11.863], [2.31, 7.691, 12.142], [9.347, 2.106, 7.61], [7.524, 4.675, 6.362], [9.31, 3.983, 11.724], [7.769, 8.031, 7.691], [2.97, 5.812, 17.175], [6.704, 9.218, 7.72], [0.398, 7.215, 8.881], [5.817, 7.826, 11.506], [3.265, 4.152, 5.487], [8.193, 6.123, 5.977], [9.105, 8.671, 5.451], [9.777, 7.302, 15.017], [5.438, 3.341, 12.836], [9.107, 0.558, 9.786], [5.93, 1.906, 12.302], [9.963, 10.041, 5.763], [0.976, 9.902, 5.244], [5.645, 8.907, 6.536], [2.952, 1.328, 8.436], [4.779, 1.088, 11.496], [8.464, 4.016, 13.063], [6.591, 7.896, 10.086], [2.657, 8.128, 10.619], [8.723, 1.248, 11.201], [1.848, 1.314, 14.077], [8.019, 8.64, 10.374], [2.338, 2.895, 6.014], [7.21, 1.749, 11.299], [3.54, 6.844, 9.994], [6.793, 6.38, 9.581], [3.351, 7.867, 7.61], [0.69, 3.065, 5.882], [9.98, 10.101, 7.386], [4.397, 5.188, 6.125], [3.949, 0.461, 10.3], [5.859, 8.909, 9.082], [5.654, 5.923, 16.094], [5.934, 4.643, 5.922], [2.359, 10.478, 5.859], [3.961, 5.355, 7.693], [3.424, 9.337, 5.437], [2.252, 0.192, 7.491], [2.692, 1.472, 5.264], [4.458, 0.77, 8.699], [8.807, 7.499, 6.584], [10.143, 7.243, 7.447], [4.354, 6.725, 5.51], [1.38, 8.349, 9.601], [8.504, 4.506, 10.41], [5.901, 4.043, 10.063], [9.003, 0.622, 8.167], [7.481, 0.161, 7.737], [9.823, 6.798, 10.004], [4.842, 4.885, 22.808], [5.992, 3.134, 23.233], [9.062, 1.337, 19.173], [4.823, 1.826, 15.463], [6.341, 6.529, 18.011], [3.414, 1.211, 19.01], [11.242, 3.144, 23.237], [2.745, 3.215, 19.339], [7.365, 8.37, 17.714], [7.663, 6.611, 19.59], [3.55, 3.142, 23.184], [10.82, 4.94, 17.487], [6.313, 4.886, 21.419], [3.491, 3.113, 16.058], [2.27, 6.649, 19.538], [6.312, 8.387, 21.417], [11.239, 10.143, 23.232], [6.382, 10.233, 17.842], [8.797, 10.141, 23.183], [8.839, 8.391, 21.225], [6.313, 1.389, 21.414], [1.654, 2.456, 12.968], [3.548, 10.139, 23.18], [10.114, 6.809, 19.102], [3.379, 0.938, 14.384], [3.592, 1.394, 21.225], [2.96, 3.987, 10.841], [3.59, 8.393, 21.22], [6.45, 3.08, 15.79], [5.99, 10.138, 23.23], [5.987, 6.636, 23.232], [7.838, 4.892, 17.57], [7.534, 10.27, 14.571], [2.178, 10.144, 21.707], [3.638, 5.073, 19.131], [8.841, 4.89, 21.228], [11.238, 6.64, 23.233], [4.799, 10.041, 19.015], [8.796, 6.644, 23.183], [10.303, 7.87, 16.483], [7.431, 3.138, 21.707], [9.276, 4.774, 18.947], [2.181, 3.144, 21.709], [5.062, 1.683, 17.724], [9.973, 10.072, 18.578], [8.842, 1.393, 21.226], [7.628, 10.106, 19.639], [8.8, 3.141, 23.184], [6.638, 3.149, 17.763], [4.84, 8.387, 22.806], [10.09, 8.391, 22.811], [8.835, 8.408, 19.123], [7.427, 6.638, 21.708], [10.094, 4.89, 22.812], [3.546, 6.643, 23.176], [4.846, 1.387, 22.808], [2.093, 8.542, 17.56], [1.077, 6.79, 17.722], [7.429, 10.139, 21.707], [1.062, 8.393, 21.421], [4.74, 8.033, 17.234], [7.772, 3.164, 19.587], [2.407, 10.081, 19.703], [5.386, 4.512, 18.493], [10.094, 1.393, 22.812], [3.52, 8.444, 19.011], [1.064, 1.396, 21.421], [3.591, 4.888, 21.223], [2.176, 6.642, 21.704], [10.197, 2.878, 18.744], [8.565, 6.316, 15.115], [1.062, 4.892, 21.419], [6.3, 1.155, 13.707], [3.315, 7.397, 14.741], [6.022, -0.003, 15.921], [4.739, 4.961, 11.525], [2.194, 6.715, 13.569], [4.845, 6.777, 19.36], [2.715, 5.097, 13.224], [2.007, 1.098, 17.688], [9.007, 10.639, 15.783], [4.13, 6.776, 16.135], [7.655, 1.349, 17.782], [11.026, 10.175, 16.632], [10.223, 9.696, 13.002], [8.87, 0.265, 12.58], [7.165, 4.761, 14.535], [1.566, 3.087, 16.935], [0.958, 1.638, 15.399], [0.628, 6.693, 14.308], [9.432, 8.707, 14.208], [1.2, 10.347, 13.561], [6.772, 8.567, 13.882], [1.819, 3.948, 12.09]]}, "notes_on_the_results": {"known_limit": "Where our DFT code holds a lanthanide's 4f shell in the core, it uses pslibrary's PAW files with an added f projector. That projector was set by agreement with VASP, so a repeat in VASP isn't wholly independent. "}, "run_times": ["melt and quench of 2 cells with the learned potential PET-MAD, 64 runs (166 atoms): 2,345 to 5,804 s each on 4 vCPUs (AMD EPYC, Intel Xeon).", "r²SCAN relaxation in our DFT code, 127 runs (166 atoms): 104 to 1,293 s each on 16 vCPUs (AMD EPYC, Intel Xeon).", "HSE06 single point in our DFT code, 4 runs (166 atoms): 643 to 992 s each on 16 vCPUs (AMD EPYC)."]}